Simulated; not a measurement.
{"formula": "BaNb2O6", "space_group": "Pbam", "property": "electronic permittivity and Born charges", "method": {"name": "HSE06 perturbation theory, with the ions held, on the structure from r²SCAN", "program": "dft", "known_error": "In our tests of HSE06 on 19 crystals without moments, the electronic permittivity was typically 2% from the measured one, and at worst 35% too low."}, "notes": ["The indices and the reflectance, at normal incidence, hold well below the gap and above the vibrations, and the polarisability is by Clausius and Mossotti's relation. A single permittivity is a mean over directions, and the single index and the reflectance follow from the mean electronic permittivity. The principal indices are listed lowest first, and the birefringence is their spread.", "Tensors have x along a and y in the plane of a and b, and a Born tensor is that of the atom at its site's listed position, with a row for each direction of the field. An element's sites are numbered in the structure's order.", "The structure's stability wasn't tested in HSE06.", "The remaining notes are on the crystal's structure and ground state.", "A measured crystal that otherwise matches it is reported with a distortion to a lower symmetry, which the calculated one lacks.", "In a wide-gap oxide of Ti, V, Nb, Ta, Mo or W, the gap in r²SCAN is typically 0 to 15% below the measured edge of absorption, by our tests."], "values": {"electronic_permittivity": 4.54, "refractive_index": 2.13, "principal_refractive_indices": [2.026, 2.096, 2.265], "birefringence": 0.24, "reflectance_below_the_gap": 0.131, "electronic_polarisability_Å3_per_formula_unit": 16.2, "electronic_permittivity_tensor": [[4.1, 0, 0], [0, 4.39, 0], [0, 0, 5.13]], "born_charges_e": [{"site": "Ba", "mean": 2.99, "tensor": [[3.34, -0.3, 0], [-0.18, 2.8, 0], [0, 0, 2.85]]}, {"site": "Nb", "mean": 6.89, "tensor": [[5.43, 0.39, 0], [-0.81, 6.67, 0], [0, 0, 8.58]]}, {"site": "O1", "mean": -3.15, "tensor": [[-1.4, -0.13, 0], [0.07, -1.26, 0], [0, 0, -6.79]]}, {"site": "O2", "mean": -2.73, "tensor": [[-3.18, -1.54, 0], [-1.84, -3.42, 0], [0, 0, -1.6]]}, {"site": "O3", "mean": -2.51, "tensor": [[-2.52, 0.46, 0], [1.05, -3.39, 0], [0, 0, -1.62]]}]}, "structure": {"cell": {"a": 6.13, "b": 10.47, "c": 3.897}, "sites": [["Ba", "2a", 0, 0, 0], ["Nb", "4h", 0.0447, 0.3483, 0.5], ["O", "4g", 0.0925, 0.3483, 0], ["O", "4h", 0.1136, 0.8048, 0.5], ["O", "4h", 0.1955, 0.5397, 0.5]], "relaxed_in": "r²SCAN", "starting_structure": "a measured one from the Crystallography Open Database"}, "ground_state": {"method": "r²SCAN", "program": "dft", "energy_above_hull_meV_per_atom": 0, "magnetic_order": "none"}, "notes_on_the_results": {"notes": ["The field's k-mesh was a little too coarse. So the response is corrected by two thirds of the change that r²SCAN shows from that mesh to a converged one, since HSE06's electronic permittivity changed by about that share in our tests. Uncorrected, its mean is 4.47.", "The remaining notes are on the crystal's structure and ground state.", "The crystal's relaxation began in space group P2_1/c with 18 atoms in the primitive cell, and ended within 0.03 Å of the higher symmetry of space group Pbam."]}, "run_times": {"this_property": ["HSE06 single point (18 atoms, 12 k-points): 27 s on 16 vCPUs (Intel Xeon).", "HSE06 DFPT permittivity and Born charges with their ground state (18 atoms, 12 k-points): 9.1 min on 16 vCPUs (AMD EPYC).", "r²SCAN DFPT permittivity and Born charges with their ground state, 2 runs (18 atoms): 23 s (12 k-points) and 4.6 min (36 k-points, 360-point k-mesh for the field's response in a reduced basis) on 16 vCPUs (AMD EPYC).", "Together these used 3.9 vCPU-hours."]}}